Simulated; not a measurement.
{"formula": "Ag2ZnGeS4", "space_group": "I-4", "property": "surface energy and band edges", "of": {"face": "(1 0 3)", "terminations": ["S, with Ge at 0.47 Å beneath it as cut", "Ag, with S at 0.42 Å beneath it as cut"]}, "method": {"name": "r²SCAN on a slab", "program": "dft"}, "notes": ["The cut breaks 5.2 Ag–S (2.54 to 2.57 Å), 3.5 Zn–S (2.33 Å) and 1.7 Ge–S (2.23 Å) bonds per nm², for the two new faces together.", "The slab's two sides differ, so its energy and stress are their means, and any pair of numbers is in the order of the terminations.", "The slab is bare and stoichiometric. A learned potential (PET-OMat) chose its cut.", "The remaining notes are on the crystal's structure and ground state.", "r²SCAN puts Cu's and Ag's filled d levels too high, so such a compound's gap is typically 0.6 to 1.1 eV too narrow, and can close."], "caution": "Some of these results are doubtful; see the notes after them.", "structure": {"cell": {"a": 5.743, "c": 10.414}, "sites": [["Ag", "2a", 0, 0, 0], ["Ag", "2c", 0, 0.5, 0.25], ["Zn", "2b", 0, 0, 0.5], ["Ge", "2d", 0, 0.5, 0.75], ["S", "8g", 0.2101, 0.2598, 0.6275]], "relaxed_in": "r²SCAN", "starting_structure": "a calculated one from the Materials Project", "slab": {"atoms": 48, "thickness_A": 17.8, "surface_cell": {"a": 5.74, "b": 10.47, "gamma": 105.9}}}, "values": {"mean_surface_energy_J_per_m2": null, "ionisation_energy_eV": null, "electron_affinity_eV": null}, "ground_state": {"method": "r²SCAN", "program": "dft", "energy_above_hull_meV_per_atom": 0, "magnetic_order": "none"}, "notes_on_the_results": {"notes": ["As cut, the slab has an electric field inside, from a polar cut or from charge that passes between its sides, and it wasn't relaxed. Another termination of this face needn't have one. Such a field tilts a slab's levels, and makes its energy depend on its thickness. So its figures are unreliable, and none is given as a value."], "on_the_method": {"known_error": "None applies, since it gives no value."}}, "run_times": {"this_property": ["The learned potential PET-OMat, first guess at the structure, which DFT may not use (8 atoms): 10 s on 4 vCPUs (AMD EPYC).", "The learned potential PET-OMat, screening and relaxations of candidate slabs, 5 runs (at most 128 atoms): from 43 s (1 face) to 7.5 min (14 faces) on 16 vCPUs, summing to 13 min.", "r²SCAN single point, 27 runs: from 16 s (48 atoms, 4 k-points, cell with vacuum) to 8.3 min (96 atoms, 35 k-points, cell with vacuum) on 16 vCPUs, summing to 42 min.", "r²SCAN single point, 10 runs: from 9 s (8 atoms, 96 k-points) to 28 s (32 atoms, 4 k-points, cell with vacuum) on 4 vCPUs (AMD EPYC), summing to 2.3 min.", "r²SCAN relaxation in a fixed cell, 4 runs (cell with vacuum): from 34 s (32 atoms, 6 k-points, 7 steps) to 92 s (80 atoms, 4 k-points, 7 steps) on 16 vCPUs (AMD EPYC), summing to 3.4 min.", "r²SCAN single point with band energies, 2 runs (cell with vacuum): 96 s (48 atoms, 12 k-points, bands at 20 k-points) and 1.9 min (80 atoms, 6 k-points, bands at 14 k-points) on 16 vCPUs (AMD EPYC).", "r²SCAN single point with band energies, 2 runs (8 atoms, bands at 1 k-point): 6 s (4×4×4 k-mesh) and 8 s (5×5×5 k-mesh) on 4 vCPUs (AMD EPYC).", "HSE06 single point with band energies (8 atoms, 5×5×5 k-mesh, bands at 2 k-points): 30 s on 16 vCPUs (AMD EPYC).", "HSE06 single point, 2 runs (4 k-points, cell with vacuum): 7.1 min (32 atoms) and 60 min (48 atoms) on 16 vCPUs.", "Together these used 35 vCPU-hours.", "These runs were for 9 cuts of its faces together."]}}